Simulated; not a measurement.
{"formula": "ScAlO3", "space_group": "Pnma", "property": "point defect", "of": {"defect": "Si on Al's site"}, "method": {"name": "HSE06 supercell at one k-point, with the atoms held where r²SCAN left them after a search in PBEsol, and corrected for its size", "program": "VASP 6.6.1, with our DFT code for the band gap and the permittivities, and pydefect 0.10.1 for the correction", "known_error": "Twenty donors' levels were 0.13 eV from measured ones on average, but the eight deeper than 0.1 eV were 0.3 off and the worst 1.2."}, "notes": ["Charges from +1 to −1 were calculated, in a supercell of 80 atoms whose images lie 9.9 Å apart. There, at one mean-value k-point, away from Γ, VASP relaxed nine defect structures with PBEsol, and then, with r²SCAN, the best at each charge that the defect held. A relaxation stops, often at its first step in the second functional, once it is predicted to gain under 4 meV more in the first or 8 meV in the second, and that gain is counted. One that runs out of steps may have up to 50 meV left. The size correction (after Kumagai and Oba) uses a static permittivity of 16 to 20 by axis.", "Only the nearest neighbours are listed, so longer bonds may be left out.", "The remaining notes are on the crystal's structure and ground state.", "The gap in r²SCAN is typically 20 to 30% too narrow, by our tests."], "caution": "Some of these results are doubtful; see the notes after them.", "values": {"host_band_gap_eV": 6.57, "stable_charges": [1, 0], "further_charges_may_be_stable": true, "transition_levels": [{"charges": "+1/0", "above_valence_band_eV": null, "below_conduction_band_eV": null}]}, "structure": {"cell": {"a": 5.223, "b": 7.211, "c": 4.929}, "sites": [["Sc", "4c", 0.0695, 0.25, 0.4784], ["Al", "4a", 0, 0, 0], ["O", "4c", 0.4555, 0.25, 0.6208], ["O", "8d", 0.1947, 0.5617, 0.6915]], "relaxed_in": "r²SCAN", "starting_structure": "a measured one from the Crystallography Open Database"}, "ground_state": {"method": "r²SCAN", "program": "our DFT code", "energy_above_hull_meV_per_atom": 15, "magnetic_order": "none"}, "notes_on_the_results": {"notes": ["VASP then ran HSE06 on two of the defect's structures and on the perfect cell, with the atoms held. Those are the states that were stable in r²SCAN or might become so, and the hybrid hasn't tested any other charge. The valence-band top is the perfect cell's highest level, moved by r²SCAN's step from its k-point to the true top, and the gap of 6.6 eV is HSE06's by our DFT code.", "As the Fermi level rises through the gap, the defect's charge goes from +1 to 0. (+1/0) isn't settled: at a charge of 0, the study in r²SCAN, with self-interaction taken out, traps its electron, and the hybrid binds it less than that study does, and by under 0.6 eV if at all, on a structure from that study. It isn't known whether the defect can turn negative.", "Counting from the valence-band top, the study from r²SCAN's energies, in the same gap, has (+1/0) at 5.73 eV. That study's energy at a charge of 0 isn't plain r²SCAN's, whose self-interaction tends to spread a carrier. The trapped electron's energy is taken from its orbital, as calculated in the same structure without that carrier.", "At a charge of +1, it has 6 O at 1.79 to 1.82 Å, where Al had 6 O at 1.88 to 1.91 Å.", "With self-interaction taken out, the study in r²SCAN traps an electron 0.84 eV from the conduction-band bottom, at a charge of 0. Methods can differ by half an eV or more on such a carrier, even on one structure.", "These further numbers aren't settled. A state at a charge of 0 isn't counted, since a carrier is bound less than in r²SCAN with its self-interaction taken out. If it is counted, then by HSE06's own states, at +1 and 0, (+1/0) lies 0.29 eV below the conduction-band bottom.", "No starting structure put a second electron into the first one's distortion, so a state with two may lie lower than any here, which would deepen its level or add one.", "HSE06 often makes so wide a gap too narrow, by a few tenths of an eV or, in the widest, by over 2 eV, so levels may lie further from one edge or both than is given, and one just inside the true gap may be missed."]}, "run_times": {"this_property": ["Our DFT code, r²SCAN single point (20 atoms, 72 k-points): 7 s on 4 vCPUs (AMD EPYC).", "Our DFT code, HSE06 single point with band energies (20 atoms, 36 k-points, bands at 4 k-points): 47 s on 16 vCPUs (AMD EPYC).", "Our DFT code, r²SCAN single point with band energies (20 atoms, 96 k-points, bands at 4 k-points): 13 s on 4 vCPUs (AMD EPYC).", "Our DFT code, r²SCAN DFPT Γ-point phonons, permittivity and Born charges with their ground state (20 atoms, 72 k-points, further k-points of its own for the field's response): 28 s on 16 vCPUs (AMD EPYC).", "pydefect, finite-size charge corrections, 15 runs: 1 to 3 s each on 4 vCPUs, summing to 32 s.", "Its runs, timed or not, include those on the perfect crystal, and the semilocal search for the defect's structures."]}}